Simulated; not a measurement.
{"formula": "Zr3RhGa3", "space_group": "Cmcm", "property": "relaxed structure and formation energy", "method": {"name": "r²SCAN", "program": "dft", "known_error": "On alloys and other crystals with few anions or none in our tests, it missed measured formation enthalpies by 0.05 eV per atom and volumes by 1.5% on average. Its competing phases and elements may have used any of our builds. Put on one zero, their energies agreed within 0.13 meV per atom in nine of ten, but about one magnetic run in fifty ended in another state."}, "notes": ["A learned potential took the relaxation's first steps, and DFT finished it. No distortion of lower symmetry was looked for, except any that an order of spins or orbitals brings, so the crystal may be unstable against one.", "The hull is built from a list of measured and predicted phases of these elements, in the same method. Most of those were relaxed by a learned potential and then loosely by DFT, which in a few left the potential's cell as it was.", "In our tests the cohesive energies of 22 transition metals missed by 0.4 eV per atom on average, and a compound carries its elements' errors in proportion.", "The states at the Fermi level are averaged over about 0.1 eV.", "A label such as Zr1 counts that element's sites, in the structure's order.", "The formation energy is relative to ω-Zr (lower in r²SCAN than its usual form), fcc Rh and α-Ga.", "Our list of phases has no other structure of this formula, so none was compared."], "values": {"formation_energy_eV_per_atom": -0.73, "energy_above_hull_meV_per_atom": 70, "cohesive_energy_eV_per_atom": 5.16, "band_gap_eV": 0.0, "states_at_fermi_level_per_eV_per_atom": 0.77, "unenhanced_sommerfeld_coefficient_mJ_per_K2_per_mol_of_atoms": 1.81, "density_g_per_cm3": 7.66, "volume_Å3_per_atom": 18.14, "magnetic_order": "none", "dimensions_of_bonding": 3, "is_polar": false, "nearest_neighbours_Å": {"Rh–Ga": 2.48, "Ga–Ga": 2.49, "Zr–Ga": 2.75}, "neighbours": {"Zr1": "7 Ga (1 at 2.75, 4 at 2.85 and 2 at 3.02 Å), 2 Rh at 3.36 Å and 8 Zr (4 at 3.42, 2 at 3.67 and 2 at 3.75 Å)", "Zr2": "6 Ga (1 at 2.86, 2 at 2.87 and 3 at 2.90 Å), 3 Rh (2 at 2.98 and 1 at 3.43 Å) and 7 Zr at 3.40 to 3.75 Å", "Rh": "4 Ga at 2.48 Å and 8 Zr (4 at 2.98, 2 at 3.36 and 2 at 3.43 Å)", "Ga1": "2 Ga at 2.49 Å (106° apart) and 7 Zr (1 at 2.75, 4 at 2.87 and 2 at 3.02 Å)", "Ga2": "2 Rh at 2.48 Å, 1 Ga at 2.49 Å and 6 Zr (2 at 2.85, 1 at 2.86 and 3 at 2.90 Å)"}, "shortest_distances_of_other_pairs_Å": {"Rh–Rh": 3.67}, "lowest_mixture_of_other_formulas": [{"formula": "ZrGa", "space_group": "I4_1/amd", "share_of_atoms": 0.571, "formation_energy_eV_per_atom": -0.724, "structure_is_from": "the Materials Project"}, {"formula": "ZrRhGa", "space_group": "P-62m", "share_of_atoms": 0.429, "formation_energy_eV_per_atom": -0.9, "structure_is_from": "the Materials Project"}], "energy_above_that_mixture_meV_per_atom": 70}, "structure": {"cell": {"a": 3.672, "b": 10.276, "c": 13.457}, "sites": [["Zr", "4c", 0, 0.0052, 0.25], ["Zr", "8f", 0, 0.3097, 0.096], ["Rh", "4a", 0, 0, 0], ["Ga", "4c", 0, 0.7381, 0.25], ["Ga", "8f", 0, 0.4085, 0.6026]], "relaxed_in": "r²SCAN", "before_relaxation": {"source": "a calculated one from the Alexandria database", "space_group": "Cmcm", "cell": {"a": 3.67, "b": 10.348, "c": 13.594}, "sites": [["Zr", "4c", 0, 0.0051, 0.25], ["Zr", "8f", 0, 0.3102, 0.095], ["Rh", "4a", 0, 0, 0], ["Ga", "4c", 0, 0.7404, 0.25], ["Ga", "8f", 0, 0.4074, 0.6035]]}}, "notes_on_the_results": {"notes": ["No lower state came from starting with parallel or opposed spins."]}, "run_times": {"relaxation_and_ground_state": ["The learned potential PET-MAD, first guess at the structure, which DFT may not use (14 atoms): 14 s on 4 vCPUs (AMD EPYC).", "r²SCAN single point, 2 runs (14 atoms): 24 s (180 k-points, light settings) and 27 s (40 k-points, spin-polarised) on 4 vCPUs (Intel Xeon).", "r²SCAN single point, 9 runs: from 11 s (14 atoms, 180 k-points, spin-polarised, light settings) to 63 s (28 atoms, 90 k-points, spin-polarised, light settings) on 16 vCPUs (Intel Xeon), summing to 4.1 min.", "r²SCAN relaxation, 2 runs (14 atoms): 19 s (180 k-points, 7 steps) and 28 s (384 k-points, 5 steps) on 16 vCPUs (Intel Xeon).", "r²SCAN single point with band energies (14 atoms, 192 k-points, bands at 188 k-points): 31 s on 16 vCPUs (Intel Xeon).", "Together these used 90 vCPU-minutes."]}}